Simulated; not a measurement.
{"material": "amorphous SiO₂/largely crystalline HfO₂ with an oxide layer of 75% Mg and 25% Ba", "family": "dipole layers between amorphous silica and largely crystalline hafnia", "design": {"dopant": "Mg", "codopant": "Ba", "share": 25}, "added_cations_1e14_per_cm2": {"Ba": 1.81, "Mg": 5.44}, "method": "Learned potentials made this structure. NEP89 quenched the two films, and PET-MAD relaxed them, and then, with every mass set to 25 u, melted the middle of the stack at 5000 K, held it at 3200 K for 4.5 ps, cooled it to 1400 K in 9 ps and then to 100 K, and relaxed it. r²SCAN at 500 eV (PAW, Γ point, dipole correction) then relaxed it for up to 12 steps, towards 0.12 eV/Å. Atoms tagged 0 stayed where the potentials put them, and those tagged 2 moved as one body. The undoped stacks' and crystalline oxides' values were calculated beforehand in the DFT code, with the same PAW files. A threshold shift is the vacuum step of a blank, which is the same stack with a layer of HfO₂, less this stack's.", "check_against_measurements": "This method missed its check: for six elements, differences between mean shifts were 0.32 V off, where 0.25 was allowed and predicting no change gives 0.44. That supports a large change's direction, and not its size. The other quantities are unchecked. No measured shift was compared for Ba.", "limits": "There is no silicon channel, gate metal or fixed charge, and the layer was put at the interface by hand. The potentials have no explicit long-range electrostatics. PET-MAD's energies favour large dipoles more than r²SCAN's do, so it probably exaggerates differences between layers. The slab's free faces can set its gap. The melt's height is fixed by an assumed volume for each oxide, which the added thickness mostly repeats.", "note": "This is one small glass. Its step scatters from glass to glass by 0.6 to 1.2 V, depending on the layer, so only the mean of many is a prediction. A state's shares are as the DFT code divides it among the atoms, and another division would give other shares.", "zero_of_the_shifts": "The blank only adds HfO₂ to HfO₂, which should shift nothing, yet its vacuum step lies 0.26 ± 0.05 V from that of the stack with no layer, for an unknown cause. So the zero of these shifts is unsure by about that much, and those from the blank were mostly more negative than the measured ones.", "threshold_shift_of_all_cells_V": {"mean": -0.705, "standard_error": 0.079, "cells": 128, "mean_from_the_stack_with_no_layer": -0.441}, "r2SCAN": {"vacuum_step_hafnia_less_silica_eV": 0.34, "slab_gap_eV": 3.48, "highest_filled_state_shares": {"Si": 0.0, "O": 0.95, "Hf": 0.05, "Mg": 0.0, "Ba": 0.0}, "lowest_empty_state_shares": {"Si": 0.19, "O": 0.66, "Hf": 0.01, "Mg": 0.1, "Ba": 0.03}, "threshold_shift_V": -1.956, "largest_force_left_eV_per_angstrom": 0.162, "dopants": {"Ba": {"effective_coordination_number": 5.36, "oxygen_bond_angstrom": 2.74, "share_of_its_oxygens_on_Si": 0.5, "share_of_its_oxygens_on_Hf": 0.5}, "Mg": {"effective_coordination_number": 3.82, "oxygen_bond_angstrom": 1.97, "share_of_its_oxygens_on_Si": 0.58, "share_of_its_oxygens_on_Hf": 0.42}}, "Si_O_Si_bridges": 44, "oxygens_on_one_Si": 8, "O_O_bonds": 0}, "structure_from_the_learned_potentials": {"cell_angstrom": [10.5, 10.5, 28.0], "elements": "Si O Si O O O O O O Si O O O O Si Si O Si O Si O O O O Si O Si Si O O Si O O Si Si Si O O O Si O Si O O O Si Si Si Si O O O O O O O O O O O Si Si O O Si O O Si O O O O Hf O O O O O O O O O O O Hf Hf Hf O Hf O O O O O Hf Hf O O Hf O Hf O O O Hf O O O O Hf Hf O O Hf O O O O Hf Hf O O Hf Hf O O Hf O O Hf O O O Hf Hf O O O Hf O Hf O Hf O O O O Mg O Mg O O Mg O Mg O Ba Ba Mg Mg", "tags": "1110101011001010111000011000011000001001101011011110011011100010000111001111212221121112122211122121222212112221222121112112111221111221122122221111111111111111", "positions_angstrom": [[5.339, 8.974, 13.557], [9.015, 2.275, 10.139], [3.944, 9.154, 10.978], [9.895, 1.526, 6.149], [7.954, 3.491, 12.191], [2.95, 8.216, 5.427], [2.458, 8.638, 10.53], [3.954, 6.67, 8.852], [6.438, 1.786, 10.84], [7.963, 2.103, 11.353], [7.539, 0.433, 5.38], [5.524, 9.154, 5.352], [0.636, 7.117, 11.88], [8.316, 4.594, 7.792], [7.853, 9.782, 11.636], [4.426, 3.384, 8.675], [2.574, 4.357, 12.239], [7.002, 5.268, 8.617], [1.128, 2.305, 10.958], [0.412, 2.685, 6.692], [1.203, 8.597, 7.338], [1.874, 0.763, 8.316], [1.94, 2.366, 6.276], [6.036, 5.212, 12.623], [9.644, 7.284, 12.578], [10.326, 4.081, 6.127], [7.068, 9.426, 5.822], [8.041, 10.284, 8.422], [0.317, 2.795, 8.321], [6.425, 6.813, 8.304], [1.105, 3.84, 11.958], [9.375, 7.399, 7.372], [2.1, 6.208, 6.921], [9.219, 7.242, 5.755], [4.06, 9.236, 6.081], [2.875, 1.327, 7.126], [0.11, 4.376, 10.696], [3.12, 4.274, 8.346], [8.546, 5.795, 5.43], [7.386, 5.015, 11.817], [6.484, 9.464, 12.437], [1.636, 7.568, 6.148], [9.947, 7.281, 14.139], [5.764, 4.244, 8.321], [7.344, 5.202, 10.204], [4.889, 1.785, 11.31], [8.265, 1.59, 6.257], [5.074, 7.775, 8.602], [1.255, 7.518, 10.432], [4.164, 2.778, 10.191], [7.728, 9.948, 9.998], [0.289, 7.352, 5.222], [3.415, 0.221, 6.082], [8.932, 8.639, 12.034], [5.133, 8.576, 10.038], [9.588, 9.929, 8.086], [8.654, 5.959, 12.369], [4.58, 2.27, 12.777], [8.369, 0.755, 12.178], [7.849, 1.303, 7.836], [10.303, 8.498, 8.136], [2.657, 5.803, 8.396], [1.634, 6.204, 9.578], [7.112, 9.356, 7.454], [8.732, 4.411, 6.248], [4.313, 8.902, 7.633], [8.168, 8.371, 5.22], [10.462, 2.96, 9.879], [0.271, 3.712, 13.324], [10.495, 8.183, 9.692], [4.19, 2.051, 7.772], [7.878, 3.098, 5.756], [4.474, 9.805, 17.57], [6.104, 5.985, 16.989], [0.97, 5.836, 19.15], [7.976, 8.335, 18.874], [0.932, 4.162, 22.778], [9.681, 8.604, 17.026], [4.434, 4.163, 22.779], [0.933, 9.412, 22.779], [9.685, 1.753, 20.769], [4.434, 0.606, 19.124], [2.763, 0.634, 17.1], [7.933, 9.411, 22.778], [7.982, 9.833, 17.441], [4.417, 4.582, 17.145], [6.195, 7.217, 18.611], [4.435, 9.411, 22.779], [2.727, 7.21, 18.636], [6.184, 9.729, 20.959], [6.182, 1.756, 20.769], [9.685, 9.728, 20.958], [7.884, 0.622, 19.08], [5.505, 7.6, 14.308], [0.919, 4.564, 17.56], [2.683, 8.261, 22.35], [4.43, 6.971, 22.716], [4.38, 3.132, 18.725], [9.684, 3.012, 22.351], [2.533, 3.338, 16.928], [4.434, 5.596, 21.249], [7.936, 4.162, 22.779], [7.936, 6.97, 22.719], [4.435, 1.722, 22.726], [9.698, 7.231, 18.615], [2.683, 4.48, 20.96], [7.958, 3.124, 18.777], [8.025, 10.02, 15.371], [9.685, 4.476, 20.956], [6.184, 3.011, 22.352], [9.685, 8.26, 22.35], [0.946, 3.134, 18.979], [0.934, 6.97, 22.723], [4.435, 0.349, 21.253], [2.678, 7.007, 20.765], [4.406, 5.827, 18.985], [0.935, 1.721, 22.725], [2.861, 8.598, 17.033], [7.976, 4.601, 17.235], [0.973, 9.841, 17.355], [2.686, 1.759, 20.771], [6.184, 3.455, 17.037], [9.686, 2.011, 18.639], [2.684, 3.013, 22.354], [1.029, 0.598, 19.096], [0.976, 8.335, 18.773], [2.676, 2.003, 18.635], [6.185, 4.479, 20.961], [6.185, 7.004, 20.767], [6.183, 2.097, 18.611], [7.906, 5.832, 19.0], [2.545, 5.908, 17.04], [4.438, 8.373, 18.999], [7.935, 0.346, 21.252], [0.933, 5.598, 21.249], [9.764, 0.595, 17.255], [4.017, 0.351, 10.902], [7.934, 1.72, 22.721], [0.935, 0.348, 21.252], [9.778, 3.392, 17.025], [7.936, 5.595, 21.25], [9.687, 7.004, 20.767], [6.184, 8.261, 22.349], [2.685, 9.732, 20.962], [4.928, 10.21, 14.528], [4.025, 8.754, 12.532], [4.42, 4.774, 15.064], [6.157, 5.848, 14.864], [7.87, 4.88, 15.22], [9.673, 9.021, 15.082], [6.101, 0.746, 17.072], [0.997, 9.79, 15.286], [4.341, 4.243, 13.141], [9.811, 5.87, 17.138], [6.488, 0.592, 15.186], [6.167, 8.74, 17.198], [2.546, 7.359, 14.784], [2.356, 1.538, 14.762], [9.336, 4.792, 14.059], [2.478, 1.302, 9.978]]}, "structure_after_r2SCAN": {"cell_angstrom": [10.5, 10.5, 28.0], "elements": "Si O Si O O O O O O Si O O O O Si Si O Si O Si O O O O Si O Si Si O O Si O O Si Si Si O O O Si O Si O O O Si Si Si Si O O O O O O O O O O O Si Si O O Si O O Si O O O O Hf O O O O O O O O O O O Hf Hf Hf O Hf O O O O O Hf Hf O O Hf O Hf O O O Hf O O O O Hf Hf O O Hf O O O O Hf Hf O O Hf Hf O O Hf O O Hf O O O Hf Hf O O O Hf O Hf O Hf O O O O Mg O Mg O O Mg O Mg O Ba Ba Mg Mg", "tags": "1110101011001010111000011000011000001001101011011110011011100010000111001111212221121112122211122121222212112221222121112112111221111221122122221111111111111111", "positions_angstrom": [[5.4, 8.838, 13.471], [9.117, 2.143, 10.115], [3.994, 9.133, 10.905], [9.895, 1.526, 6.149], [8.01, 3.449, 12.053], [2.95, 8.216, 5.427], [2.506, 8.641, 10.442], [3.954, 6.67, 8.852], [6.508, 1.736, 10.669], [8.003, 2.058, 11.28], [7.539, 0.433, 5.38], [5.524, 9.154, 5.352], [0.73, 7.106, 11.822], [8.316, 4.594, 7.792], [7.918, 9.741, 11.63], [4.426, 3.384, 8.675], [2.696, 4.45, 11.979], [7.003, 5.264, 8.592], [1.187, 2.341, 10.979], [0.412, 2.685, 6.692], [1.203, 8.597, 7.338], [1.874, 0.763, 8.316], [1.94, 2.366, 6.276], [6.092, 5.15, 12.465], [9.699, 7.226, 12.448], [10.326, 4.081, 6.127], [7.068, 9.426, 5.822], [8.041, 10.284, 8.422], [0.317, 2.795, 8.321], [6.419, 6.795, 8.222], [1.18, 3.983, 11.903], [9.375, 7.399, 7.372], [2.1, 6.208, 6.921], [9.219, 7.242, 5.755], [4.06, 9.236, 6.081], [2.875, 1.327, 7.126], [0.116, 4.383, 10.644], [3.12, 4.274, 8.346], [8.546, 5.795, 5.43], [7.489, 4.978, 11.743], [6.531, 9.353, 12.353], [1.636, 7.568, 6.148], [10.022, 7.141, 14.001], [5.764, 4.244, 8.321], [7.382, 5.185, 10.13], [4.986, 1.71, 11.192], [8.265, 1.59, 6.257], [5.089, 7.752, 8.571], [1.296, 7.536, 10.38], [4.205, 2.761, 10.175], [7.773, 9.906, 9.988], [0.289, 7.352, 5.222], [3.415, 0.221, 6.082], [9.089, 8.696, 12.038], [5.195, 8.544, 9.997], [9.588, 9.929, 8.086], [8.671, 6.032, 12.131], [4.711, 2.139, 12.679], [8.321, 0.74, 12.185], [7.849, 1.303, 7.836], [10.303, 8.498, 8.136], [2.657, 5.803, 8.396], [1.618, 6.207, 9.537], [7.112, 9.356, 7.454], [8.732, 4.411, 6.248], [4.313, 8.902, 7.633], [8.168, 8.371, 5.22], [10.506, 2.939, 9.894], [0.471, 4.07, 13.326], [10.51, 8.197, 9.684], [4.19, 2.051, 7.772], [7.878, 3.098, 5.756], [4.701, 9.497, 17.032], [6.267, 5.65, 16.63], [1.119, 5.502, 18.674], [8.209, 8.008, 18.423], [1.153, 3.818, 22.31], [9.894, 8.346, 16.581], [4.655, 3.818, 22.31], [1.154, 9.067, 22.31], [9.906, 1.409, 20.301], [4.656, 0.271, 18.641], [2.984, 0.321, 16.666], [8.155, 9.066, 22.31], [8.174, 9.533, 17.01], [4.579, 4.29, 16.785], [6.413, 6.941, 18.18], [4.656, 9.066, 22.31], [2.942, 6.918, 18.195], [6.406, 9.384, 20.49], [6.403, 1.411, 20.301], [9.906, 9.383, 20.49], [8.129, 0.292, 18.64], [5.488, 7.408, 14.099], [1.138, 4.218, 17.118], [2.904, 7.916, 21.881], [4.652, 6.626, 22.248], [4.58, 2.819, 18.307], [9.906, 2.667, 21.883], [2.742, 3.008, 16.488], [4.655, 5.251, 20.78], [8.157, 3.817, 22.311], [8.157, 6.625, 22.251], [4.656, 1.377, 22.257], [9.928, 6.899, 18.1], [2.905, 4.136, 20.492], [8.111, 2.79, 18.355], [8.169, 9.828, 14.934], [9.906, 4.131, 20.488], [6.405, 2.666, 21.884], [9.906, 7.916, 21.881], [1.149, 2.79, 18.523], [1.155, 6.625, 22.254], [4.656, 0.004, 20.785], [2.899, 6.662, 20.296], [4.602, 5.513, 18.571], [1.156, 1.376, 22.256], [3.046, 8.284, 16.56], [8.056, 4.243, 16.812], [1.201, 9.535, 16.927], [2.907, 1.414, 20.302], [6.351, 3.091, 16.54], [9.868, 1.7, 18.191], [2.905, 2.668, 21.885], [1.244, 0.261, 18.63], [1.184, 8.008, 18.32], [2.886, 1.667, 18.201], [6.406, 4.134, 20.492], [6.406, 6.66, 20.298], [6.362, 1.76, 18.203], [8.204, 5.506, 18.476], [2.763, 5.577, 16.656], [4.654, 8.067, 18.489], [8.156, 0.001, 20.783], [1.155, 5.253, 20.78], [9.984, 0.327, 16.772], [4.075, 0.318, 10.786], [8.155, 1.375, 22.252], [1.157, 0.004, 20.784], [9.918, 3.139, 16.628], [8.157, 5.251, 20.781], [9.908, 6.659, 20.298], [6.405, 7.916, 21.88], [2.906, 9.388, 20.493], [5.067, 10.045, 14.5], [4.053, 8.766, 12.458], [4.517, 4.627, 14.748], [6.268, 5.661, 14.557], [7.997, 4.728, 14.856], [9.881, 9.003, 14.69], [6.372, 0.424, 16.696], [1.217, 9.611, 14.844], [4.437, 4.14, 12.888], [10.19, 5.623, 16.458], [6.727, 0.544, 14.818], [6.409, 8.407, 16.735], [2.683, 6.914, 14.393], [2.556, 1.255, 14.406], [9.776, 5.211, 14.494], [2.496, 1.308, 9.976]]}, "run_times": ["melt and quench of 2 cells with the learned potential PET-MAD, 64 runs (160 atoms): 1,922 to 4,741 s each on 4 vCPUs (AMD EPYC, Intel Xeon).", "r²SCAN relaxation, 128 runs (160 atoms): 96 to 1,049 s each on 16 vCPUs (AMD EPYC, Intel Xeon).", "HSE06 single point, 4 runs (160 atoms): 416 to 700 s each on 16 vCPUs (AMD EPYC, Intel Xeon)."]}